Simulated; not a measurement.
{"property": "XPS core-level shifts at a defect", "host": "monoclinic ZrO₂", "formula": "ZrO2", "space_group": "P2_1/c", "defect": "Ca on a site of Zr next to Hf on a site of Zr", "symbol": "Ca_Zr–Hf_Zr(-2)", "charge": -2, "series": ["Core-level shifts of Ca in monoclinic ZrO₂", "Core-level shifts of Hf in monoclinic ZrO₂", "Core-level shifts of the host's atoms around a guest on a site of Zr next to Hf on a site of Zr in monoclinic ZrO₂"], "method": "Every value is calculated by DFT, and not measured, in the plane-wave PAW program VASP 6.6.1. The cell has 144 sites, on a lattice from r²SCAN in our DFT code, with one mean-value k-point, a cutoff of 410 eV and the PAW files Ca_sv, Hf_sv_GW, O and Zr_sv. The start is the lowest state of this charge in an earlier search of many sites, shapes and spins, in r²SCAN and HSE06. Its relaxation is in the meta-GGA r²SCAN, as a closed shell. That state's bonds, charges and core levels are used to choose at most three atoms, within 5.5 Å of the defect. On that structure, r²SCAN, the screened hybrid HSE06 and the GGA PBEsol give each one's binding energy as the difference of two total energies (ΔSCF), without and with a whole core hole. Its electron leaves the cell, the valence electrons relax, and the atoms and the other core electrons are held. The hole has no spin, and there is no spin–orbit coupling. Such an energy holds a constant of the PAW file, so only its shift is given, from a reference in the same supercell. Our own code aligns each cell with the perfect one by its far atoms' core levels, and takes out the potential of a charged defect's images, as Kumagai and Oba's point charges (Phys. Rev. B 89, 195205) in the crystal's calculated static permittivity. Bader charges are from critic2, with the smooth valence density summed in the whole density's basins, so they can differ from all-electron ones. The warm-ups start from neutral atoms' density, which in a charged cell draws a harmless warning from VASP's mixer (BRMIX).", "definitions": "A positive shift is to a higher binding energy. It's that between two peaks of one sample, with one Fermi level, in the limit of few defects. A defect that moves the Fermi level also moves all the peaks together, which isn't counted. A charged defect's own potential is counted, with no screening by free carriers or by a nearby defect of the other sign. The initial-state part is from the Kohn–Sham core level in the ground state, and the screening part is the rest, which is negative where the electrons screen the hole better than at the reference. The final state is the one that an SCF with a closed shell reached, and there are no satellites, widths or intensities. Few atoms lie beside a dilute defect, so a shift doesn't show that its peak could be seen. A small v is a vacancy.", "lab_check": "This method missed its lab check, whose mark was a mean miss of 25%. On 36 shifts of a host's atom with one or two known bonds changed, r²SCAN's mean miss was 0.63 eV, or 56% of the measured shifts' mean size (59% in HSE06 and 52% in PBEsol). Of the 34 that were measured at 0.3 eV or more, it gave 33 the right sign and 1 almost no shift, but it gave the smaller shift of Si–H in silicon the wrong sign. All are lines of O, C, Si, Ge or As, so no metal's line was checked, and none was measured at a lone defect in a bulk crystal. They are of the same bond at a surface, at an interface or in a film, where its strain, screening and charge differ. Our shift was too large in 13 of the 14 where our defect was charged (mostly O–H), and too small in 15 of the 22 where it was neutral. On 6 shifts between two forms of a guest, mostly in heavily doped or implanted samples, r²SCAN's mean miss was 2.55 eV (89%), with every sign right. Most of that miss is from two shifts in SiO₂ between forms of opposite charge, which it made about 2.5 times too large.", "known_error": "In our tests in r²SCAN, a cell about twice as large moved 35 shifts at 16 charged defects by a mean 0.02 eV (1.5% of their mean size) and at most 0.08, and 12 shifts at 6 neutral ones by a mean 0.04 eV (6%) and at most 0.15, at a deep defect in silicon. A cutoff of 600 eV with harder PAW files for the light elements moved 20 shifts by a mean 0.01 eV (0.7%). Like atoms' core levels in the perfect cells differ by up to 0.04 eV, and mostly by under 0.01, so a shift of under 0.1 eV means little. Searching 61 defects again, with three times the random moves, found a lower state at 7 of their 183 stable charges (4%).", "notes": ["In our tests on a few gas molecules, this PAW file for Hf, with its frozen core, made Hf 4f shifts from the HfO₂ molecule's line about 0.3 eV (19%) larger than all-electron ΔSCF's in PySCF."], "lines": [{"line": "Ca 2p", "atom": "Ca1", "which": "the defect's own Ca", "neighbours_in_r²SCAN": "7 O at 2.21 to 2.41 Å", "Bader_charge_in_r²SCAN_e": 1.56, "against": "the line of Ca_Zr(-2) in the same crystal", "shift_eV": {"r²SCAN": 0.02, "HSE06": 0.02, "PBEsol": 0.02}, "agreement_between_methods": "The three methods agree that it's within 0.1 eV of zero. They span 0.00 eV.", "parts_in_r²SCAN_eV": {"initial_state": 0.02, "screening": 0.0}, "alignment_and_images_included_in_r²SCAN_eV": 0.0, "reference_sites_in_r²SCAN": [{"neighbours": "7 O at 2.21 to 2.41 Å", "Bader_charge_e": 1.56}]}, {"line": "Hf 4f", "atom": "Hf2", "which": "the defect's own Hf", "neighbours_in_r²SCAN": "7 O at 2.07 to 2.23 Å", "Bader_charge_in_r²SCAN_e": 2.64, "against": "the line of Hf_Zr(0) in the same crystal", "shift_eV": {"r²SCAN": -0.34, "HSE06": -0.35, "PBEsol": -0.33}, "agreement_between_methods": "The three methods agree on the sign. They span 0.02 eV, or 6% of their mean size.", "parts_in_r²SCAN_eV": {"initial_state": -0.33, "screening": -0.01}, "alignment_and_images_included_in_r²SCAN_eV": -0.37, "reference_sites_in_r²SCAN": [{"neighbours": "7 O at 2.04 to 2.25 Å", "Bader_charge_e": 2.65}]}, {"line": "O 1s", "atom": "O5", "which": "the O whose bonds the defect changes most, or one of several such, which is on or near a site of its own, 2.1 Å from the nearest part of the defect", "neighbours_in_r²SCAN": "2 Zr at 2.11 to 2.19 Å, 1 Hf at 2.14 Å and 1 Ca at 2.29 Å", "Bader_charge_in_r²SCAN_e": -1.35, "against": "the line of O on the same kind of site in the perfect crystal", "shift_eV": {"r²SCAN": -0.62, "HSE06": -0.66, "PBEsol": -0.6}, "shift_from_the_mean_line_of_all_its_sites_eV": {"r²SCAN": -0.4, "HSE06": -0.41, "PBEsol": -0.38}, "agreement_between_methods": "The three methods agree on the sign. They span 0.06 eV, or 10% of their mean size.", "parts_in_r²SCAN_eV": {"initial_state": -0.72, "screening": 0.1}, "alignment_and_images_included_in_r²SCAN_eV": -0.39, "reference_sites_in_r²SCAN": [{"is_this_atom's": true, "share": 0.5, "neighbours": "4 Zr at 2.15 to 2.27 Å", "Bader_charge_e": -1.36, "shift_from_the_mean_eV": 0.22}, {"share": 0.5, "neighbours": "3 Zr at 2.05 to 2.16 Å", "Bader_charge_e": -1.3, "shift_from_the_mean_eV": -0.22}]}], "structure_in_r²SCAN": {"shape": "One Ca lies on a 7-fold site of Zr, with 7 O at 2.21 to 2.41 Å. One Hf lies on a 7-fold site of Zr, with 7 O at 2.07 to 2.23 Å. Those two atoms are 3.99 Å apart.", "largest_force_eV_per_Å": 0.03, "triplet_above_the_closed_shell_at_this_structure_and_k_point_eV": 4.24, "nearest_and_most_shifted_atoms": {"columns": "atom, x, y and z (Å from the defect's middle), Bader charge (e), and initial-state shift (eV; Ca 2p, Hf 4f, O 1s and Zr 3d) from its own site in the perfect crystal, or for one of the defect's own atoms from its reference", "rows": ["Ca1 0.209 -1.492 -1.308 +1.56 +0.02", "Hf2 -0.209 1.492 1.308 +2.64 -0.33", "O3 -1.941 0.402 1.032 -1.30 -0.32", "O4 -1.427 3.005 2.039 -1.31 -0.35", "O5 0.935 0.057 0.207 -1.35 -0.72", "O6 -0.991 2.183 -0.566 -1.31 -0.33", "O7 0.406 0.014 2.747 -1.36 -0.33", "O8 1.343 2.658 0.335 -1.36 -0.35", "O9 -1.667 -0.381 -1.671 -1.29 -0.81", "O10 -1.017 -3.183 -0.550 -1.28 -0.88", "O11 0.900 2.530 2.940 -1.36 -0.26", "O12 -0.607 -2.242 -3.359 -1.29 -0.71", "O13 1.887 -2.735 -2.396 -1.36 -0.74", "O14 1.395 0.111 -2.572 -1.34 -0.56", "O15 1.420 -2.658 0.412 -1.36 -0.70", "Zr16 -2.267 -1.103 -3.507 +2.64 -0.48", "Zr17 -2.727 1.070 -0.894 +2.63 -0.53"]}, "references": {"Ca_Zr(-2)": "One Ca lies on a 7-fold site of Zr, with 7 O at 2.21 to 2.41 Å.", "Hf_Zr(0)": "One Hf lies on a 7-fold site of Zr, with 7 O at 2.04 to 2.25 Å."}, "primitive_cell_Å": ["5.1534 0.0000 -0.0098", "0.0000 5.2249 0.0000", "-0.8617 0.0000 5.2606"], "supercell_matrix": [[-1, -2, -1], [1, -2, 1], [-2, 1, 1]], "nearest_image_Å": 12.5}, "run_times": ["r²SCAN relaxation in VASP, with core levels and a triplet's single point, 3 runs (144 atoms): 529 to 3,506 s each on 16 vCPUs (AMD EPYC, Intel Xeon).", "r²SCAN relaxation of the perfect cell in VASP, with core levels and Bader charges (144 atoms): 405 s on 16 vCPUs (AMD EPYC).", "r²SCAN single point in VASP, and its Bader charges in critic2, 4 runs (144 atoms): 200 to 431 s each on 16 vCPUs (AMD EPYC, Intel Xeon).", "r²SCAN single points without a core hole and with each, in VASP, from a semilocal warm-up, 4 runs (144 atoms): 525 to 958 s each on 16 vCPUs (AMD EPYC, Intel Xeon).", "HSE06 single point without a core hole, in VASP, from a semilocal warm-up, 4 runs (144 atoms): 1,037 to 1,439 s each on 16 vCPUs (AMD EPYC).", "HSE06 single point with a core hole, in VASP, from a semilocal warm-up, 7 runs (144 atoms): 1,093 to 1,625 s each on 16 vCPUs (AMD EPYC, Intel Xeon).", "PBEsol single points without a core hole and with each, in VASP, from a semilocal warm-up, 4 runs (144 atoms): 236 to 689 s each on 16 vCPUs (AMD EPYC, Intel Xeon).", "PBEsol single point without a core hole, in VASP, from a semilocal warm-up (144 atoms): 140 s on 16 vCPUs (AMD EPYC)."]}